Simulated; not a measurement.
{"formula": "Sc4SeS4", "space_group": "C2/m", "property": "plasma frequency and Fermi velocity", "method": {"name": "r²SCAN", "program": "The DFT code and BoltzTraP2 26.3.1", "known_error": "In our tests on 28 metals, its plasma frequencies missed the measured ones by 13% in the median and were mostly too high, most of all in the magnets Fe and FeSn, at 1.7 and 2.6 times the measured."}, "notes": ["BoltzTraP2 interpolated the bands from 2378 irreducible k-points. The sums over the Fermi surface are at 300 K, without spin–orbit coupling. The plasma frequency is Drude's, unscreened. All electrons are taken to have one mean free path λ, which isn't calculated. Correlations that make electrons heavier are left out."], "values": {"plasma_frequency_eV": 3.4, "rms_fermi_velocity_1e5_m_per_s": 4.54, "resistivity_times_mean_free_path_1e-16_ohm_m2": 20.2, "lowest_plasma_frequency_eV": 3.04, "highest_plasma_frequency_eV": 3.82, "resistivity_times_mean_free_path_along_best_axis_1e-16_ohm_m2": 15.9, "resistivity_times_mean_free_path_along_worst_axis_1e-16_ohm_m2": 24.7}, "structure": {"cell": {"a": 12.435, "b": 3.709, "c": 9.168, "beta": 120.13}, "sites": [["Sc", "4i", 0.2099, 0, 0.3132], ["Sc", "4i", 0.3986, 0, 0.1137], ["Se", "2a", 0, 0, 0], ["S", "4i", 0.2037, 0, 0.8035], ["S", "4i", 0.3955, 0, 0.6059]], "relaxed_in": "r²SCAN", "starting_structure": "a calculated one from the Alexandria database"}, "ground_state": {"method": "r²SCAN", "program": "dft", "energy_above_hull_meV_per_atom": 43, "magnetic_order": "none"}, "notes_on_the_results": {"notes": ["The plasma frequency is 3.82 eV along b, 3.29 normal to the bc plane and 3.04 along c, with a root mean square of 3.40.", "The resistivity times λ is 15.9 × 10⁻¹⁶ Ω m² along b, 22.0 along a and 24.7 normal to the ab plane, with a harmonic mean of 20.2."]}, "run_times": {"this_property": ["r²SCAN single point with band energies, 7 runs (9 atoms, 288 k-points): from 5 s (bands at 124 k-points) to 39 s (bands at 2,378 k-points) on 16 vCPUs (AMD EPYC), summing to 1.7 min.", "BoltzTraP2, band interpolation and Boltzmann transport, 4 runs (9 atoms, 4 bands): from 3 s (124 irreducible k-points) to 26 s (2,378 irreducible k-points) on 4 vCPUs (AMD EPYC), summing to 36 s.", "Together these used 30 vCPU-minutes."]}}